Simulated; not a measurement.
{"title": "Cl₂ breaking its Cl–Cl bond, on bare amorphous Al₂O₃", "sort": "an etchant's dissociation", "process": "chemical etching, by neutral molecules or atoms in a vacuum, with no ions, light or solvent", "equation": "the surface + Cl₂(g) → Cl (on 1 Al) + Cl (on 1 O), with the surface's Al58–O82 formed", "notation": "A star marks an atom that is bound to the rest of the solid, a dot a dangling bond, and (g) one molecule or atom in the gas.", "surface": "bare amorphous Al₂O₃.", "molecules": ["Cl₂, chlorine"], "series": [{"series": "A molecule breaks one of its bonds on a bare surface (the surface: bare amorphous Al₂O₃)", "what_changes": "the etchant", "here": "Cl₂"}, {"series": "A molecule breaks one of its bonds on a bare surface (the etchant: Cl₂)", "what_changes": "the surface and its site", "here": "bare amorphous Al₂O₃"}], "method": {"slab": "The slab was cut from a glass that the learned potential PET-MAD-S 1.6 quenched from the melt, and that r²SCAN+rVV10 relaxed to zero stress. Its lower part is held, and carries three split water molecules. That potential placed the water, and annealed the slab, and r²SCAN+rVV10 then chose among several forms. For this record DFT relaxed all but the 52 held atoms of the slab's 99 (Al₃₆H₆O₅₇), in a periodic cell of 10.36 by 10.70 Å at 90° (1.11 nm²) that is 25 Å high. The cell's sides and the held atoms' places were set beforehand, with our DFT code, another plane-wave PAW code.", "dft": "Plane-wave PAW DFT in VASP 6.6.1, with a cutoff of 500 eV, the Γ point alone, Gaussian smearing of 0.01 eV and a dipole correction. Each gas is one molecule in a box, at the same cutoff. The PAW datasets are VASP's Al, Cl_h, H_GW and O_GW_new, whose projectors are applied in real space on slabs. Structures were converged on r²SCAN+rVV10's own forces, to 0.03 eV/Å unless a doubt says otherwise, by our optimiser, in which a learned potential only chooses the next point. Each energy is then a single point from a fresh start, with its total moment held at a whole number. Where a closed shell on a slab had orbitals that polarise easily, or a narrow gap, a start with opposed moments was tried too, and a triplet if that won, if the gap was narrow or, in r²SCAN+rVV10, if one atom had filled and empty levels close together. A molecule with a small gap was tried at other total moments. Other methods began from r²SCAN+rVV10's moments, and on a slab kept an open shell's total. The lowest state is given, and that search can miss a lower one. The values in HSE06-D3(BJ), rev-vdW-DF2 and RPBE are such single points on r²SCAN+rVV10's structures, and not those methods' own minima or saddles. RPBE has no dispersion term, so can put a state that dispersion binds, as it does a large adsorbed molecule, far too high. Short launches in RPBE start each run, seed its spins, and print the charges of r²SCAN+rVV10's orbitals, which they then hold still. Their energies and forces, of which VASP can warn, aren't used. HSE06's exact exchange is on VASP's coarser grid (PRECFOCK = Fast), which by an estimate puts about 1% of such cases off by 0.02 to 0.05 eV, or over 10% of a small value.", "search": "Paths were searched with the potential PET-MAD (PET-MAD-S 1.6, learned from r²SCAN without spin), with D3(BJ) added. From 16 choices of reacting atoms it relaxed 112 poses with the bonds half made, tried to climb from 18 of them to saddles, and drove the bonds from 10 other starts, and found 9 paths, repeats included. 5 of the lowest paths were then tried in DFT. The record gives one that runs downhill from the gas if there is one, and otherwise the lowest, preferring those without side reactions. Each saddle has a negative curvature in DFT, and was followed down on both sides. A lower path, or another reaction altogether, may exist. Any barrier between the gas and the path's start wasn't searched for in DFT. Beside those counts, a second search from 40 new starts, with another learned potential, offered DFT two further paths. The path that is given came from it. The lowest product was sought from poses of the whole gas, and then by 201 relaxations in another learned potential, with the fragments set down at random sites or as in like cases' products. DFT relaxed 4 of the forms that those searches gave. The times that are listed leave out those searches' runs on the potentials.", "zero_point_terms": "They are harmonic, from the vibrations of 8 atoms at and around the reacting bonds, with all the others held. DFT's are from central differences of 0.03 Å, which soften the turning of an X–H, so that a free H₂'s or HF's reads up to about 200i cm⁻¹. "}, "known_errors": ["This sort of step hasn't been checked against measurements. Where 17 saddles from the same search were set against experiments, mostly for small molecules on silicon and metals, r²SCAN+rVV10's energy from the gas was off by 0.38 eV on average (70% of their mean size), and too low in 16. These checks, and any counts of repeated searches, are from calculations in our DFT code, another code. The quickest 26 of 28 steps that were searched afresh in both codes had the same sort of outcome, though in one a search found only a part of the path. Their r²SCAN+rVV10 barriers and other energies differed by a mean 0.018 eV (under 2%), and by at most 0.05 eV but for two reaction energies (0.13 and 0.28 eV), whose searches probably found different products. The other 2 weren't compared.", "In a random 44 steps with a whole barrier, a harder search from another seed moved that by a mean 0.04 eV (3%), and lowered no highest saddle by over 0.05 eV, but in two it found only a barrier 0.3 or 0.5 eV (5 or 48%) higher. Of eight with a partial or stray path, it lowered one by 1.05 eV (75% of those barriers' mean). Of 11 with no barrier, it gave a saddle in one. ", "Energies are electronic ones, extrapolated to no smearing, with no zero-point, thermal or entropy terms and no spin–orbit coupling. They hold for this slab and coverage, and the slab's size wasn't varied for this case.", "The usual search tries only some starts, at nearby pairs of sites, so for a dissociation it can miss a much easier route, such as an attack from another side or by a farther atom."], "doubts": ["This is one patch of 1.1 nm² of one glass, whose sites differ from each other and from other patches'."], "reacting_bonds": {"mechanism_searched": "One Cl–Cl bond parts. The halves were drawn towards open atoms of the surface, but are free to end anywhere, or to part further.", "site_and_mechanism": "with Cl drawn to Al and Cl to O", "bonds_to_break": ["Cl100–Cl101"], "pairs_that_the_search_drew_together": ["Al80–Cl100", "O69–Cl101"]}, "outcome": "One saddle was found on the path. The lowest product found is another form of Cl (on 1 Al) + Cl (on 1 O).", "values": [{"quantity": "barrier", "definition": "The energy of the saddle less that of the path's start.", "eV": {"r²SCAN+rVV10": 0.66, "HSE06-D3(BJ)": 0.62, "rev-vdW-DF2": 0.66, "RPBE": 0.96}, "agreement": "The slab's 3 methods with dispersion span 0.04 eV, or 6% of r²SCAN+rVV10's value.", "zero_point_term_to_add_eV": {"r²SCAN+rVV10": -0.01}}, {"quantity": "saddle's energy from the gas", "definition": "The energy of the saddle less that of the reactants apart. It's negative where the saddle lies below the gas's level.", "eV": {"r²SCAN+rVV10": -0.04, "HSE06-D3(BJ)": 0.08, "rev-vdW-DF2": 0.0, "RPBE": 0.65}, "agreement": "The slab's 3 methods with dispersion disagree on the sign, and span 0.12 eV. RPBE, without dispersion, has the opposite sign to r²SCAN+rVV10.", "zero_point_term_to_add_eV": {"r²SCAN+rVV10": 0.01}}, {"quantity": "reverse barrier", "definition": "The energy of the saddle less that of the path's end.", "eV": {"r²SCAN+rVV10": 0.24, "HSE06-D3(BJ)": 0.34, "rev-vdW-DF2": 0.18, "RPBE": 0.11}, "agreement": "The slab's 3 methods with dispersion span 0.16 eV, or 67% of r²SCAN+rVV10's value.", "zero_point_term_to_add_eV": {"r²SCAN+rVV10": -0.02}}, {"quantity": "adsorption energy", "definition": "The energy of the path's start less that of the reactants apart. It's negative where the gas binds, before it reacts. Only places near the reacting sites were searched.", "eV": {"r²SCAN+rVV10": -0.7, "HSE06-D3(BJ)": -0.54, "rev-vdW-DF2": -0.66, "RPBE": -0.31}, "agreement": "The slab's 3 methods with dispersion agree on the sign, and span 0.16 eV, or 23% of r²SCAN+rVV10's value. RPBE, without dispersion, has the same sign as r²SCAN+rVV10.", "zero_point_term_to_add_eV": {"r²SCAN+rVV10": 0.02}}, {"quantity": "reaction energy", "definition": "The energy of the path's end less that of the reactants apart. It's negative where the step releases energy. The product is the minimum in which this path ends, and may not be the lowest.", "eV": {"r²SCAN+rVV10": -0.28, "HSE06-D3(BJ)": -0.26, "rev-vdW-DF2": -0.19, "RPBE": 0.54}, "agreement": "The slab's 3 methods with dispersion agree on the sign, and span 0.09 eV, or 32% of r²SCAN+rVV10's value. RPBE, without dispersion, has the opposite sign to r²SCAN+rVV10.", "zero_point_term_to_add_eV": {"r²SCAN+rVV10": 0.03}}, {"quantity": "reaction energy to the lowest product found", "definition": "The energy of the same bond's splitting, to the lowest product of a separate search over sites and conformers, which a learned potential proposed and DFT relaxed. No path to that product was calculated. This case's series take this value. In it Cl100 is bonded to O71; Cl101 is bonded to Al75. The lowest product also has O50–Al88 and O56–Al88 formed, and O67–Al75 parted, which its energy includes.", "eV": {"r²SCAN+rVV10": -1.65, "HSE06-D3(BJ)": -1.61, "rev-vdW-DF2": -1.57, "RPBE": -0.94}, "agreement": "The slab's 3 methods with dispersion agree on the sign, and span 0.08 eV, or 5% of r²SCAN+rVV10's value. RPBE, without dispersion, has the same sign as r²SCAN+rVV10."}], "rate_constants": {"about": "log₁₀ of rates in s⁻¹ over one saddle at one site, by harmonic transition-state theory. Each takes its method's energies, and r²SCAN+rVV10's quantum vibrations of the atoms that the zero-point terms cover, with those under 50 cm⁻¹ raised to that. The spread is that of the methods with dispersion. It isn't the whole error, since tunnelling, other paths, anharmonic motion and the other atoms' entropy are left out. None is given where a barrier is too low for the theory, or from a molecule that the method binds by under 3kT. They haven't been checked against measurements, and aren't rates of growth or etching.", "tables": [{"of": "From the gas over the saddle. It's for a free site and an ideal gas at 1 Torr, and holds while adsorbed molecules mostly desorb again. None is given where they would mostly fill the site.", "rates": [{"celsius": 25, "log10_per_second": {"r²SCAN+rVV10": null, "HSE06-D3(BJ)": -0.1, "rev-vdW-DF2": null, "RPBE": -9.7}}, {"celsius": 250, "log10_per_second": {"r²SCAN+rVV10": 1.9, "HSE06-D3(BJ)": 0.8, "rev-vdW-DF2": 1.6, "RPBE": -4.7}, "spread_in_decades": 1.1}, {"celsius": 600, "log10_per_second": {"r²SCAN+rVV10": 2.1, "HSE06-D3(BJ)": 1.4, "rev-vdW-DF2": 1.9, "RPBE": -1.9}, "spread_in_decades": 0.7}]}, {"of": "From the path's start over the saddle. The molecule can desorb instead, so this doesn't rank gases by how readily they react.", "rates": [{"celsius": 25, "log10_per_second": {"r²SCAN+rVV10": 1.2, "HSE06-D3(BJ)": 1.9, "rev-vdW-DF2": 1.2, "RPBE": -3.8}, "spread_in_decades": 0.7}, {"celsius": 250, "log10_per_second": {"r²SCAN+rVV10": 6.0, "HSE06-D3(BJ)": 6.4, "rev-vdW-DF2": 6.0, "RPBE": 3.1}, "spread_in_decades": 0.4}, {"celsius": 600, "log10_per_second": {"r²SCAN+rVV10": 8.5, "HSE06-D3(BJ)": 8.7, "rev-vdW-DF2": 8.5, "RPBE": 6.8}, "spread_in_decades": 0.2}]}, {"of": "Backwards from the path's end over the saddle.", "rates": [{"celsius": 25, "log10_per_second": {"r²SCAN+rVV10": 8.4, "HSE06-D3(BJ)": 6.7, "rev-vdW-DF2": 9.5, "RPBE": 10.7}, "spread_in_decades": 2.8}, {"celsius": 250, "log10_per_second": {"r²SCAN+rVV10": 10.1, "HSE06-D3(BJ)": 9.2, "rev-vdW-DF2": 10.7, "RPBE": 11.5}, "spread_in_decades": 1.5}, {"celsius": 600, "log10_per_second": {"r²SCAN+rVV10": 11.1, "HSE06-D3(BJ)": 10.5, "rev-vdW-DF2": 11.4, "RPBE": 11.9}, "spread_in_decades": 0.9}]}]}, "states": {"about": "All of these are r²SCAN+rVV10's, unless a key names another method. An atom's number is its place in the cell, and a bonded neighbour is any atom within about 1.3 times the sum of the covalent radii, which at a saddle can be a mere contact. Energies count from the surface before the step, with any arriving gas far away. An imaginary wavenumber is from DFT's curvature along a direction that the optimiser's model gave, so its size is roughly a lower limit. A slab's gap and edges are those of the whole thin slab at its k-points, surface states and underside included, so they aren't the material's own. Where a molecule has no bound empty level, its LUMO is a state of its box. The dipole is the whole cell's, and is positive where its positive end is on top. Bader's charges are from VASP's smooth valence density, in basins that critic2 found, and in tests lay up to 0.23 e from those of our DFT code (about 6% of Si's, and 10% of H's). ", "in_order": [{"state": "the surface before the step", "is": "a minimum", "bonded_neighbours_Å": {"O69": "Al80 1.69, Al68 1.70", "Al80": "O69 1.69, O61 1.75, O46 1.79, O76 1.82"}, "bader_charges_e": {"O69": -1.62, "Al80": 2.47}, "gap_eV": {"r²SCAN+rVV10": 4.3, "HSE06-D3(BJ)": 5.36}, "band_edges_from_the_vacuum_eV": {"r²SCAN+rVV10": {"highest_filled": -7.2, "lowest_empty": -2.9}, "HSE06-D3(BJ)": {"highest_filled": -8.05, "lowest_empty": -2.69}}, "dipole_e_Å": -0.66}, {"state": "the arriving gas", "is": "a molecule of Cl₂", "lengths_Å": {"Cl100–Cl101": 1.99}, "bonded_neighbours_Å": {"Cl100": "Cl101 1.99", "Cl101": "Cl100 1.99"}, "bader_charges_e": {"Cl100": 0.0, "Cl101": 0.0}, "homo_lumo_gap_eV": {"r²SCAN+rVV10": 3.5, "HSE06-D3(BJ)": 4.8}}, {"state": "the path's start", "is": "a minimum", "energy_eV": -0.7, "lengths_Å": {"Cl100–Cl101": 2.08, "Al80–Cl100": 4.44, "O69–Cl101": 4.9}, "bonded_neighbours_Å": {"O69": "Al80 1.69, Al68 1.70", "Al80": "O69 1.69, O61 1.75, O46 1.79, O76 1.82", "Cl100": "Cl101 2.08, Al88 2.32", "Cl101": "Cl100 2.08"}, "bader_charges_e": {"O69": -1.62, "Al80": 2.47, "Cl100": -0.1, "Cl101": -0.09, "sum over the atoms from the gas": -0.19}, "gap_eV": {"r²SCAN+rVV10": 2.75, "HSE06-D3(BJ)": 3.98}, "dipole_e_Å": -0.62, "other_bonds_since_the_reactants": "Al88–Cl100 formed"}, {"state": "the saddle", "is": "a saddle", "energy_eV": -0.04, "lengths_Å": {"Cl100–Cl101": 2.86, "Al80–Cl100": 3.95, "O69–Cl101": 1.79}, "bonded_neighbours_Å": {"O69": "Cl101 1.79, Al68 1.80, Al80 1.82", "Al80": "O61 1.71, O46 1.76, O76 1.77, O69 1.82, Cl101 2.61", "Cl100": "Al88 2.21", "Cl101": "O69 1.79, Al80 2.61"}, "bader_charges_e": {"O69": -1.18, "Al80": 2.48, "Cl100": -0.72, "Cl101": 0.18, "sum over the atoms from the gas": -0.54}, "gap_eV": {"r²SCAN+rVV10": 1.57, "HSE06-D3(BJ)": 2.82}, "dipole_e_Å": -1.03, "other_bonds_since_the_reactants": "Al63–O77 and Al88–Cl100 formed"}, {"state": "the path's end", "is": "a minimum", "energy_eV": -0.28, "lengths_Å": {"Cl100–Cl101": 3.94, "Al80–Cl100": 3.64, "O69–Cl101": 1.71}, "bonded_neighbours_Å": {"O69": "Cl101 1.71, Al80 1.83, Al68 1.84", "Al80": "O61 1.70, O46 1.75, O76 1.77, O69 1.83", "Cl100": "Al88 2.15", "Cl101": "O69 1.71"}, "bader_charges_e": {"O69": -1.15, "Al80": 2.48, "Cl100": -0.83, "Cl101": 0.27, "sum over the atoms from the gas": -0.56}, "gap_eV": {"r²SCAN+rVV10": 1.82, "HSE06-D3(BJ)": 3.3}, "dipole_e_Å": -0.76, "other_bonds_since_the_reactants": "Al58–O82, Al63–O77 and Al88–Cl100 formed"}]}, "structures": {"about": "Positions in Å of the reacting groups and the atoms that hold them, with the vacuum along +z. The minima and saddles are r²SCAN+rVV10's. The slab is periodic in its plane, so two bonded atoms may be printed a cell apart.", "the path's start": "O46 2.46 5.63 12.62; O61 0.70 5.58 14.80; Al68 3.50 2.63 13.82; O69 2.97 3.87 14.85; O76 3.52 6.70 14.90; Al80 2.39 5.38 14.39; Al88 0.06 6.92 15.77; Cl100 -0.20 6.09 17.92; Cl101 1.45 5.70 19.13", "the saddle": "O46 2.48 5.62 12.62; O61 0.72 5.60 14.80; Al68 3.50 2.49 13.79; O69 3.03 3.87 14.84; O76 3.58 6.70 14.89; Al80 2.37 5.50 14.38; Al88 0.16 6.79 16.10; Cl100 0.85 5.88 18.00; Cl101 2.44 4.02 16.53", "the path's end": "O46 2.47 5.60 12.64; O61 0.70 5.54 14.88; Al68 3.53 2.51 13.74; O69 2.95 3.84 14.87; O76 3.49 6.73 14.88; Al80 2.33 5.50 14.39; Al88 0.11 6.96 15.91; Cl100 1.41 6.90 17.62; Cl101 2.46 3.30 16.41"}, "run_times": ["search for the step's paths with the learned potential PET-MAD and D3(BJ) (101 atoms): 1,949 s on 16 vCPUs (Intel Xeon).", "starts for a second search with the learned potential PET-MAD and D3(BJ) (101 atoms): 402 s on 8 vCPUs (AMD EPYC).", "searches for saddles and their ends with a learned potential, and not DFT (101 atoms): 129 s on one shared H100.", "single points on a second search's paths with the learned potential PET-MAD and D3(BJ) (101 atoms): 142 s on 4 vCPUs (AMD EPYC).", "r²SCAN+rVV10 relaxation in VASP, with the learned potential PET-MAD choosing the steps, 9 runs (99 to 101 atoms): 128 to 2,357 s each on 32 vCPUs (AMD EPYC, Intel Xeon).", "r²SCAN+rVV10 single point in VASP, after a rough start in RPBE, 12 runs (99 to 101 atoms): 158 to 4,246 s each on 32 vCPUs (AMD EPYC, Intel Xeon).", "r²SCAN+rVV10 relaxation of a molecule in VASP, with the learned potential PET-MAD choosing the steps (2 atoms): 92 s on 8 vCPUs (AMD EPYC).", "r²SCAN+rVV10 single point of a molecule in VASP, after a rough start in RPBE (2 atoms): 130 s on 8 vCPUs (AMD EPYC).", "r²SCAN+rVV10 search for saddles and their ends in VASP, with the learned potential PET-MAD choosing the steps (101 atoms): 7,146 s on 32 vCPUs (Intel Xeon).", "rev-vdW-DF2 single point in VASP, after a rough start in RPBE, 5 runs (99 to 101 atoms): 107 to 463 s each on 16 vCPUs (AMD EPYC, Intel Xeon).", "RPBE single point in VASP, after a rough start in RPBE, 5 runs (99 to 101 atoms): 92 to 340 s each on 16 vCPUs (AMD EPYC, Intel Xeon).", "HSE06-D3(BJ) single point in VASP, after a rough start in RPBE, 5 runs (99 to 101 atoms): 232 to 1,490 s each on 32 vCPUs (AMD EPYC, Intel Xeon).", "rev-vdW-DF2 single point of a molecule in VASP, after a rough start in RPBE (2 atoms): 137 s on 8 vCPUs (AMD EPYC).", "RPBE single point of a molecule in VASP, after a rough start in RPBE (2 atoms): 50 s on 8 vCPUs (AMD EPYC).", "HSE06-D3(BJ) single point of a molecule in VASP, after a rough start in RPBE (2 atoms): 31 s on 8 vCPUs (AMD EPYC).", "r²SCAN+rVV10 force constants by finite differences in VASP, 4 runs (99 to 101 atoms): 1,093 to 3,049 s each on 32 vCPUs (AMD EPYC, Intel Xeon).", "r²SCAN+rVV10 force constants by finite differences in VASP (2 atoms): 271 s on 8 vCPUs (AMD EPYC)."]}